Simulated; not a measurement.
{"series": "on α-cristobalite SiO₂(101) with 4.9 single silanols per nm²: first ZrCl₄ binds at O–H and loses Cl as HCl; then H₂O replaces the grafted group's Cl with OH, releasing HCl (three times); and in this step a precursor of Si binds at the grafted group's O–H and loses NMe₂ as HNMe₂", "what_changes": "the rest of the precursor", "about": "These values are gathered from the members' own records, and the series may have further members that aren't given here. A pair of members is compared in the methods that have both. The methods disagree on it if two put it in opposite orders, each by more than any stated margin, and it's otherwise too close to tell if one is within that margin. Signs are counted likewise. A percentage is null where the mean size is within the margin. Agreement between methods doesn't show that they're right.", "quantities": [{"quantity": "the barrier from the lowest earlier minimum on the surface to the saddle, in eV", "methods_and_checks": ["Plane-wave PAW DFT on slabs in VASP 6.6.1, with no zero-point terms. A learned potential proposed the structures, r²SCAN+rVV10 converged them, and any other method is a single point on those. This sort of step missed our check against measurements. Against 4 measured apparent activation energies, of silanes with silica's OH and of water with Al–CH₃, with zero-point terms added, r²SCAN+rVV10 was off by 0.27 eV on average (31% of their mean size), and too low in 2. On the same structures the error was 0.26 eV (30%) in HSE06-D3(BJ), 0.28 eV (33%) in rev-vdW-DF2, 0.48 eV (56%) in RPBE. Of 5 differences over 0.3 eV between those cases, r²SCAN+rVV10 had the right sign in 3, and was off by 0.45 eV (55%) on average. One reference was measured in supercritical CO₂, and one is our slope through two measured rates. No barrier of a metal precursor, or on a nitride, was checked. As a rough test of energies, one molecule's ligand exchanges in r²SCAN+rVV10 released this share of a whole cycle's measured heat, which includes the film's condensation: 72% for Al₂O₃. These checks, and any counts of repeated searches, are from calculations in our DFT code, another code. On our DFT code's structures for 81 cases, VASP's barriers and energies differed from that code's by a mean 0.016 eV in r²SCAN+rVV10 (1.4% of their mean size), by 0.009 eV or less in HSE06-D3(BJ) and RPBE (under 1%), and by 0.031 eV in rev-vdW-DF2 (3%). In the 38 quickest of 64 cases that were repeated whole, r²SCAN+rVV10's values differed by a median 0.013 eV (1%). But three of those searches ended with another path or site, and had values up to fourfold, or 1.5 eV, apart. RPBE has no dispersion term, so can put a state that dispersion binds, as it does a large adsorbed molecule, far too high. The methods' agreement is therefore also counted without it."], "members": [{"member": "SiH(NMe₂)₃", "r²SCAN+rVV10": 0.57, "HSE06-D3(BJ)": 0.7, "rev-vdW-DF2": 0.62, "RPBE": 0.68}, {"member": "SiMe₃(NMe₂)", "note": "Its own record lists a doubt. It counts from the gas bound at another site. In such a lowest product the bridging O usually keeps an H, and the graft can gain a further bond to the surface, which the value includes.", "r²SCAN+rVV10": 0.57, "HSE06-D3(BJ)": 0.49, "rev-vdW-DF2": 0.44, "RPBE": 0.37}], "agreement": {"margin": 0.03, "all methods but RPBE": {"on_each_member's_sign": {"agree": 2, "disagree": 0}, "on_each_pair's_order": {"agree": 0, "disagree": 0, "too_close_to_tell": 1}}, "all methods": {"on_each_member's_sign": {"agree": 2, "disagree": 0}, "on_each_pair's_order": {"agree": 0, "disagree": 0, "too_close_to_tell": 1}}, "HSE06-D3(BJ) against r²SCAN+rVV10": {"on_each_member's_sign": {"agree": 2, "disagree": 0}, "on_each_pair's_order": {"agree": 0, "disagree": 0, "too_close_to_tell": 1}, "mean_difference": 0.025, "mean_absolute_difference_as_percent_of_the_mean_size": 18.4, "mean_absolute_difference_in_changes_between_members_as_percent_of_their_mean_size": null}, "rev-vdW-DF2 against r²SCAN+rVV10": {"on_each_member's_sign": {"agree": 2, "disagree": 0}, "on_each_pair's_order": {"agree": 0, "disagree": 0, "too_close_to_tell": 1}, "mean_difference": -0.04, "mean_absolute_difference_as_percent_of_the_mean_size": 15.8, "mean_absolute_difference_in_changes_between_members_as_percent_of_their_mean_size": null}, "RPBE against r²SCAN+rVV10": {"on_each_member's_sign": {"agree": 2, "disagree": 0}, "on_each_pair's_order": {"agree": 0, "disagree": 0, "too_close_to_tell": 1}, "mean_difference": -0.045, "mean_absolute_difference_as_percent_of_the_mean_size": 27.2, "mean_absolute_difference_in_changes_between_members_as_percent_of_their_mean_size": null}}}, {"quantity": "the largest rise on the whole way from the reactants to the products, any desorption included, in eV", "methods_and_checks": ["Plane-wave PAW DFT on slabs in VASP 6.6.1, with no zero-point terms. A learned potential proposed the structures, r²SCAN+rVV10 converged them, and any other method is a single point on those. This sort of step missed our check against measurements. Against 4 measured apparent activation energies, of silanes with silica's OH and of water with Al–CH₃, with zero-point terms added, r²SCAN+rVV10 was off by 0.27 eV on average (31% of their mean size), and too low in 2. On the same structures the error was 0.26 eV (30%) in HSE06-D3(BJ), 0.28 eV (33%) in rev-vdW-DF2, 0.48 eV (56%) in RPBE. Of 5 differences over 0.3 eV between those cases, r²SCAN+rVV10 had the right sign in 3, and was off by 0.45 eV (55%) on average. One reference was measured in supercritical CO₂, and one is our slope through two measured rates. No barrier of a metal precursor, or on a nitride, was checked. As a rough test of energies, one molecule's ligand exchanges in r²SCAN+rVV10 released this share of a whole cycle's measured heat, which includes the film's condensation: 72% for Al₂O₃. These checks, and any counts of repeated searches, are from calculations in our DFT code, another code. On our DFT code's structures for 81 cases, VASP's barriers and energies differed from that code's by a mean 0.016 eV in r²SCAN+rVV10 (1.4% of their mean size), by 0.009 eV or less in HSE06-D3(BJ) and RPBE (under 1%), and by 0.031 eV in rev-vdW-DF2 (3%). In the 38 quickest of 64 cases that were repeated whole, r²SCAN+rVV10's values differed by a median 0.013 eV (1%). But three of those searches ended with another path or site, and had values up to fourfold, or 1.5 eV, apart. RPBE has no dispersion term, so can put a state that dispersion binds, as it does a large adsorbed molecule, far too high. The methods' agreement is therefore also counted without it."], "members": [{"member": "SiH(NMe₂)₃", "r²SCAN+rVV10": 0.57, "HSE06-D3(BJ)": 0.7, "rev-vdW-DF2": 0.62, "RPBE": 0.98}, {"member": "SiMe₃(NMe₂)", "note": "Its own record lists a doubt. It counts from the gas bound at another site. In such a lowest product the bridging O usually keeps an H, and the graft can gain a further bond to the surface, which the value includes.", "r²SCAN+rVV10": 0.57, "HSE06-D3(BJ)": 0.49, "rev-vdW-DF2": 0.44, "RPBE": 0.64}], "agreement": {"margin": 0.03, "all methods but RPBE": {"on_each_member's_sign": {"agree": 2, "disagree": 0}, "on_each_pair's_order": {"agree": 0, "disagree": 0, "too_close_to_tell": 1}}, "all methods": {"on_each_member's_sign": {"agree": 2, "disagree": 0}, "on_each_pair's_order": {"agree": 0, "disagree": 0, "too_close_to_tell": 1}}, "HSE06-D3(BJ) against r²SCAN+rVV10": {"on_each_member's_sign": {"agree": 2, "disagree": 0}, "on_each_pair's_order": {"agree": 0, "disagree": 0, "too_close_to_tell": 1}, "mean_difference": 0.025, "mean_absolute_difference_as_percent_of_the_mean_size": 18.4, "mean_absolute_difference_in_changes_between_members_as_percent_of_their_mean_size": null}, "rev-vdW-DF2 against r²SCAN+rVV10": {"on_each_member's_sign": {"agree": 2, "disagree": 0}, "on_each_pair's_order": {"agree": 0, "disagree": 0, "too_close_to_tell": 1}, "mean_difference": -0.04, "mean_absolute_difference_as_percent_of_the_mean_size": 15.8, "mean_absolute_difference_in_changes_between_members_as_percent_of_their_mean_size": null}, "RPBE against r²SCAN+rVV10": {"on_each_member's_sign": {"agree": 2, "disagree": 0}, "on_each_pair's_order": {"agree": 0, "disagree": 0, "too_close_to_tell": 1}, "mean_difference": 0.24, "mean_absolute_difference_as_percent_of_the_mean_size": 42.1, "mean_absolute_difference_in_changes_between_members_as_percent_of_their_mean_size": null}}}, {"quantity": "the saddle's energy from the gas, in eV", "methods_and_checks": ["Plane-wave PAW DFT on slabs in VASP 6.6.1, with no zero-point terms. A learned potential proposed the structures, r²SCAN+rVV10 converged them, and any other method is a single point on those. This sort of step missed our check against measurements. Against 4 measured apparent activation energies, of silanes with silica's OH and of water with Al–CH₃, with zero-point terms added, r²SCAN+rVV10 was off by 0.27 eV on average (31% of their mean size), and too low in 2. On the same structures the error was 0.26 eV (30%) in HSE06-D3(BJ), 0.28 eV (33%) in rev-vdW-DF2, 0.48 eV (56%) in RPBE. Of 5 differences over 0.3 eV between those cases, r²SCAN+rVV10 had the right sign in 3, and was off by 0.45 eV (55%) on average. One reference was measured in supercritical CO₂, and one is our slope through two measured rates. No barrier of a metal precursor, or on a nitride, was checked. As a rough test of energies, one molecule's ligand exchanges in r²SCAN+rVV10 released this share of a whole cycle's measured heat, which includes the film's condensation: 72% for Al₂O₃. These checks, and any counts of repeated searches, are from calculations in our DFT code, another code. On our DFT code's structures for 81 cases, VASP's barriers and energies differed from that code's by a mean 0.016 eV in r²SCAN+rVV10 (1.4% of their mean size), by 0.009 eV or less in HSE06-D3(BJ) and RPBE (under 1%), and by 0.031 eV in rev-vdW-DF2 (3%). In the 38 quickest of 64 cases that were repeated whole, r²SCAN+rVV10's values differed by a median 0.013 eV (1%). But three of those searches ended with another path or site, and had values up to fourfold, or 1.5 eV, apart. RPBE has no dispersion term, so can put a state that dispersion binds, as it does a large adsorbed molecule, far too high. The methods' agreement is therefore also counted without it."], "members": [{"member": "SiH(NMe₂)₃", "r²SCAN+rVV10": -0.59, "HSE06-D3(BJ)": -0.48, "rev-vdW-DF2": -0.47, "RPBE": 0.98}, {"member": "SiMe₃(NMe₂)", "note": "Its own record lists a doubt. In such a lowest product the bridging O usually keeps an H, and the graft can gain a further bond to the surface, which the value includes.", "r²SCAN+rVV10": -0.41, "HSE06-D3(BJ)": -0.37, "rev-vdW-DF2": -0.41, "RPBE": 0.64}], "agreement": {"margin": 0.03, "all methods but RPBE": {"on_each_member's_sign": {"agree": 2, "disagree": 0}, "on_each_pair's_order": {"agree": 1, "disagree": 0}}, "all methods": {"on_each_member's_sign": {"agree": 0, "disagree": 2}, "on_each_pair's_order": {"agree": 0, "disagree": 1}}, "HSE06-D3(BJ) against r²SCAN+rVV10": {"on_each_member's_sign": {"agree": 2, "disagree": 0}, "on_each_pair's_order": {"agree": 1, "disagree": 0}, "mean_difference": 0.075, "mean_absolute_difference_as_percent_of_the_mean_size": 15.0, "mean_absolute_difference_in_changes_between_members_as_percent_of_their_mean_size": 38.9}, "rev-vdW-DF2 against r²SCAN+rVV10": {"on_each_member's_sign": {"agree": 2, "disagree": 0}, "on_each_pair's_order": {"agree": 1, "disagree": 0}, "mean_difference": 0.06, "mean_absolute_difference_as_percent_of_the_mean_size": 12.0, "mean_absolute_difference_in_changes_between_members_as_percent_of_their_mean_size": 66.7}, "RPBE against r²SCAN+rVV10": {"on_each_member's_sign": {"agree": 0, "disagree": 2}, "on_each_pair's_order": {"agree": 0, "disagree": 1}, "mean_difference": 1.31, "mean_absolute_difference_as_percent_of_the_mean_size": 262.0, "mean_absolute_difference_in_changes_between_members_as_percent_of_their_mean_size": 288.9}}}, {"quantity": "the adsorption energy, in eV", "methods_and_checks": ["Plane-wave PAW DFT on slabs in VASP 6.6.1, with no zero-point terms. A learned potential proposed the structures, r²SCAN+rVV10 converged them, and any other method is a single point on those. This sort of step missed our check against measurements. Against 4 measured apparent activation energies, of silanes with silica's OH and of water with Al–CH₃, with zero-point terms added, r²SCAN+rVV10 was off by 0.27 eV on average (31% of their mean size), and too low in 2. On the same structures the error was 0.26 eV (30%) in HSE06-D3(BJ), 0.28 eV (33%) in rev-vdW-DF2, 0.48 eV (56%) in RPBE. Of 5 differences over 0.3 eV between those cases, r²SCAN+rVV10 had the right sign in 3, and was off by 0.45 eV (55%) on average. One reference was measured in supercritical CO₂, and one is our slope through two measured rates. No barrier of a metal precursor, or on a nitride, was checked. As a rough test of energies, one molecule's ligand exchanges in r²SCAN+rVV10 released this share of a whole cycle's measured heat, which includes the film's condensation: 72% for Al₂O₃. These checks, and any counts of repeated searches, are from calculations in our DFT code, another code. On our DFT code's structures for 81 cases, VASP's barriers and energies differed from that code's by a mean 0.016 eV in r²SCAN+rVV10 (1.4% of their mean size), by 0.009 eV or less in HSE06-D3(BJ) and RPBE (under 1%), and by 0.031 eV in rev-vdW-DF2 (3%). In the 38 quickest of 64 cases that were repeated whole, r²SCAN+rVV10's values differed by a median 0.013 eV (1%). But three of those searches ended with another path or site, and had values up to fourfold, or 1.5 eV, apart. RPBE has no dispersion term, so can put a state that dispersion binds, as it does a large adsorbed molecule, far too high. The methods' agreement is therefore also counted without it."], "members": [{"member": "SiH(NMe₂)₃", "r²SCAN+rVV10": -1.16, "HSE06-D3(BJ)": -1.18, "rev-vdW-DF2": -1.08, "RPBE": 0.3}, {"member": "SiMe₃(NMe₂)", "note": "Its own record lists a doubt. In such a lowest product the bridging O usually keeps an H, and the graft can gain a further bond to the surface, which the value includes.", "r²SCAN+rVV10": -0.98, "HSE06-D3(BJ)": -0.86, "rev-vdW-DF2": -0.85, "RPBE": 0.27}], "agreement": {"margin": 0.03, "all methods but RPBE": {"on_each_member's_sign": {"agree": 2, "disagree": 0}, "on_each_pair's_order": {"agree": 1, "disagree": 0}}, "all methods": {"on_each_member's_sign": {"agree": 0, "disagree": 2}, "on_each_pair's_order": {"agree": 0, "disagree": 0, "too_close_to_tell": 1}}, "HSE06-D3(BJ) against r²SCAN+rVV10": {"on_each_member's_sign": {"agree": 2, "disagree": 0}, "on_each_pair's_order": {"agree": 1, "disagree": 0}, "mean_difference": 0.05, "mean_absolute_difference_as_percent_of_the_mean_size": 6.5, "mean_absolute_difference_in_changes_between_members_as_percent_of_their_mean_size": 77.8}, "rev-vdW-DF2 against r²SCAN+rVV10": {"on_each_member's_sign": {"agree": 2, "disagree": 0}, "on_each_pair's_order": {"agree": 1, "disagree": 0}, "mean_difference": 0.105, "mean_absolute_difference_as_percent_of_the_mean_size": 9.8, "mean_absolute_difference_in_changes_between_members_as_percent_of_their_mean_size": 27.8}, "RPBE against r²SCAN+rVV10": {"on_each_member's_sign": {"agree": 0, "disagree": 2}, "on_each_pair's_order": {"agree": 0, "disagree": 0, "too_close_to_tell": 1}, "mean_difference": 1.35, "mean_absolute_difference_as_percent_of_the_mean_size": 126.6, "mean_absolute_difference_in_changes_between_members_as_percent_of_their_mean_size": 116.7}}}, {"quantity": "the reaction energy, in eV", "methods_and_checks": ["Plane-wave PAW DFT on slabs in VASP 6.6.1, with no zero-point terms. A learned potential proposed the structures, r²SCAN+rVV10 converged them, and any other method is a single point on those. This sort of step missed our check against measurements. Against 4 measured apparent activation energies, of silanes with silica's OH and of water with Al–CH₃, with zero-point terms added, r²SCAN+rVV10 was off by 0.27 eV on average (31% of their mean size), and too low in 2. On the same structures the error was 0.26 eV (30%) in HSE06-D3(BJ), 0.28 eV (33%) in rev-vdW-DF2, 0.48 eV (56%) in RPBE. Of 5 differences over 0.3 eV between those cases, r²SCAN+rVV10 had the right sign in 3, and was off by 0.45 eV (55%) on average. One reference was measured in supercritical CO₂, and one is our slope through two measured rates. No barrier of a metal precursor, or on a nitride, was checked. As a rough test of energies, one molecule's ligand exchanges in r²SCAN+rVV10 released this share of a whole cycle's measured heat, which includes the film's condensation: 72% for Al₂O₃. These checks, and any counts of repeated searches, are from calculations in our DFT code, another code. On our DFT code's structures for 81 cases, VASP's barriers and energies differed from that code's by a mean 0.016 eV in r²SCAN+rVV10 (1.4% of their mean size), by 0.009 eV or less in HSE06-D3(BJ) and RPBE (under 1%), and by 0.031 eV in rev-vdW-DF2 (3%). In the 38 quickest of 64 cases that were repeated whole, r²SCAN+rVV10's values differed by a median 0.013 eV (1%). But three of those searches ended with another path or site, and had values up to fourfold, or 1.5 eV, apart. RPBE has no dispersion term, so can put a state that dispersion binds, as it does a large adsorbed molecule, far too high. The methods' agreement is therefore also counted without it."], "members": [{"member": "SiH(NMe₂)₃", "note": "In RPBE another of its products lies lower.", "r²SCAN+rVV10": -1.39, "HSE06-D3(BJ)": -1.35, "rev-vdW-DF2": -1.27, "RPBE": -0.62}, {"member": "SiMe₃(NMe₂)", "note": "Its own record lists a doubt. In RPBE another of its products lies lower. In such a lowest product the bridging O usually keeps an H, and the graft can gain a further bond to the surface, which the value includes.", "r²SCAN+rVV10": -1.29, "HSE06-D3(BJ)": -1.31, "rev-vdW-DF2": -1.21, "RPBE": -0.66}], "agreement": {"margin": 0.03, "all methods but RPBE": {"on_each_member's_sign": {"agree": 2, "disagree": 0}, "on_each_pair's_order": {"agree": 1, "disagree": 0}}, "all methods": {"on_each_member's_sign": {"agree": 2, "disagree": 0}, "on_each_pair's_order": {"agree": 0, "disagree": 1}}, "HSE06-D3(BJ) against r²SCAN+rVV10": {"on_each_member's_sign": {"agree": 2, "disagree": 0}, "on_each_pair's_order": {"agree": 1, "disagree": 0}, "mean_difference": 0.01, "mean_absolute_difference_as_percent_of_the_mean_size": 2.2, "mean_absolute_difference_in_changes_between_members_as_percent_of_their_mean_size": 60.0}, "rev-vdW-DF2 against r²SCAN+rVV10": {"on_each_member's_sign": {"agree": 2, "disagree": 0}, "on_each_pair's_order": {"agree": 1, "disagree": 0}, "mean_difference": 0.1, "mean_absolute_difference_as_percent_of_the_mean_size": 7.5, "mean_absolute_difference_in_changes_between_members_as_percent_of_their_mean_size": 40.0}, "RPBE against r²SCAN+rVV10": {"on_each_member's_sign": {"agree": 2, "disagree": 0}, "on_each_pair's_order": {"agree": 0, "disagree": 1}, "mean_difference": 0.7, "mean_absolute_difference_as_percent_of_the_mean_size": 52.2, "mean_absolute_difference_in_changes_between_members_as_percent_of_their_mean_size": 140.0}}}]}